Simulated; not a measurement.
{"formula": "DyNiBi", "space_group": "F-43m", "property": "point defect", "of": {"defect": "Bi vacancy"}, "method": {"name": "HSE06 supercell at one k-point, with the atoms held where r²SCAN left them after a search in PBEsol, and corrected for its size", "program": "VASP 6.6.1, with our DFT code for the band gap and the permittivities, our DFT code for the step to the valence-band top, and pydefect 0.10.1 for the correction", "known_error": "This sort of defect wasn't checked systematically, but donors' levels deeper than 0.1 eV were 0.3 eV from measured ones on average, and anion vacancies' 0.5 eV. Any check of this hybrid's levels against measurement, here or in the notes, used r²SCAN's step from the supercell's highest filled level to the valence-band top. None was repeated with the hybrid's own step, which is used here. That step is calculated in our DFT code, and is taken to be the same in VASP."}, "notes": ["Charges from +3 to −1 were calculated, in a supercell of 48 atoms whose images lie 11.1 Å apart. There, at one mean-value k-point, away from Γ, VASP relaxed twelve defect structures with PBEsol, and then, with r²SCAN, the best at each charge that the defect held. A relaxation stops, often at its first step in the second functional, once it is predicted to gain under 4 meV more in the first or 8 meV in the second, and that gain is counted. One that runs out of steps may have up to 50 meV left. The size correction (after Kumagai and Oba) uses a static permittivity of 23.", "This method has missed carriers that trap themselves on low-spin Co in its oxides, so it may miss one on Ni here, and a level near a band edge may in truth be deeper.", "The remaining notes are on the crystal's structure and ground state.", "Dy is calculated as trivalent, with its 4f electrons held in the core, so their moment and levels are left out. Its PAW file is pslibrary's, regenerated with an added f projector that was set by agreement with VASP.", "Without spin–orbit coupling, the gap in r²SCAN of a compound of Pb, Bi or Po can be far wider than the real one, as it is in PbTe and Bi₂Te₃.", "The ground state's values with spin–orbit coupling are our DFT code's without it, plus the changes that VASP finds in r²SCAN, since our DFT code can't add it with our PAW files that hold 4f electrons in the core."], "caution": "Some of these results are doubtful; see the notes after them.", "structure": {"cell": {"a": 6.428}, "sites": [["Dy", "4a", 0, 0, 0], ["Ni", "4c", 0.25, 0.25, 0.25], ["Bi", "4b", 0.5, 0.5, 0.5]], "relaxed_in": "r²SCAN", "starting_structure": "a calculated one from the Materials Project"}, "values": {"host_band_gap_eV": 0.31, "stable_charges": [1, 0], "transition_levels": [{"charges": "+1/0", "above_valence_band_eV": null, "below_conduction_band_eV": null}]}, "ground_state": {"method": "r²SCAN", "program": "our DFT code", "energy_above_hull_meV_per_atom": 0, "magnetic_order_without_4f_moments": "none"}, "notes_on_the_results": {"notes": ["VASP then ran HSE06 on two of the defect's structures and on the perfect cell, with the atoms held. Those are the states that were stable in r²SCAN or might become so, and the hybrid hasn't tested any other charge. The valence-band top is the perfect cell's highest level, moved by HSE06's own step from its k-point to the true top, and the gap of 0.3 eV is HSE06's by our DFT code. These values leave out spin–orbit coupling, which narrows the ground state's gap by 0.06 eV. The 4f electrons of Dy are held in the core, so any band edge, level or trapping that they would bring is left out. The step from the perfect cell's highest filled level to the valence-band top is 0.63 eV, by two HSE06 runs in our DFT code on r²SCAN's structures: the perfect supercell at its one k-point, and the crystal's own cell on a k-mesh. Having only one k-point shifts that level, usually downwards through the exact exchange, and counting the step from it cancels that error.", "A carrier is widely spread in the hybrid. In so small a cell its exchange with itself and the size correction then make its level too deep, so that isn't settled.", "As the Fermi level rises through the gap, the defect's charge goes from +1 to 0. (+1/0) isn't settled, and came out 0.14 eV above the valence-band top and 0.17 eV below the conduction-band bottom. No negative state was found to be stable in the gap.", "Counting from the valence-band top, the study from r²SCAN's energies, in the same gap, has (+1/0) at 0.04 eV.", "At a charge of +1, its 4 nearest Ni (at first 2.78 Å away) move about 0.2 Å outwards, and its 6 nearest Dy (at first 3.21 Å away) move about 0.05 Å inwards. At a charge of 0, with one unpaired electron and 39% of the atoms' spin on three Dy, its 4 nearest Ni (at first 2.78 Å away) move about 0.15 Å outwards, and its 6 nearest Dy (at first 3.21 Å away) move about 0.1 Å inwards.", "At a charge of 0 a carrier has a wide orbital, which in so small a cell gains up to 0.12 eV too much by exchange with itself, so it may be bound that much less.", "At least one of VASP's SCFs in the hybrid diverged. Our script discards such an SCF and tries again, with gentler mixing or else by direct minimisation (ALGO = All), which the inputs here may not show. A retry can fail too, or end in an electronic state that isn't the lowest.", "The remaining notes are on the crystal's structure and ground state.", "The ground state's band edges weren't searched for again with spin–orbit coupling, so its gap with that may be too wide."]}, "run_times": {"this_property": ["Our DFT code, r²SCAN single point (3 atoms, 5×5×5 k-mesh): 4 s on 4 vCPUs (AMD EPYC).", "Our DFT code, HSE06 single point (3 atoms, 6×6×6 k-mesh): 25 s on 16 vCPUs (AMD EPYC).", "Our DFT code, r²SCAN single point with band energies (3 atoms, 7×7×7 k-mesh, bands at 4 k-points): 6 s on 4 vCPUs (AMD EPYC).", "Our DFT code, r²SCAN DFPT Γ-point phonons, permittivity and Born charges with their ground state (3 atoms, 7×7×7 k-mesh, 10×10×10 non-uniform k-mesh for the field's response in a reduced basis): 2.0 min on 4 vCPUs (AMD EPYC).", "pydefect, finite-size charge corrections, 13 runs: 2 s each on 4 vCPUs (AMD EPYC), summing to 26 s.", "Our DFT code, HSE06 single point of the perfect supercell for the step to the valence-band top (48 atoms, 1 k-point): 22 s on 16 vCPUs (Intel Xeon).", "Our DFT code, HSE06 single point with band edges for the step to the valence-band top (3 atoms, 392 k-points): 12 s on 16 vCPUs (Intel Xeon).", "Its runs, timed or not, include those on the perfect crystal, and the semilocal search for the defect's structures."]}}